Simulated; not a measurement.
{"formula": "La2Al3Si", "space_group": "Pmm2", "property": "orbital make-up of the electronic states", "method": {"name": "r²SCAN, with Löwdin's projections of the states", "program": "our DFT code", "known_error": "In our tests on 61 crystals, our DFT code and VASP agreed within 0.05 eV on a centre and 1 point on a share nine times in ten, but another choice of orbitals often changes a share by 10 to 60% of itself, and typically moves a centre by 0.1 eV, or by 0.3 for an early metal's d and 0.7 for a metal's p."}, "notes": ["Our DFT code projects the states on free atoms' orbitals, made orthogonal by Löwdin's method, and our own script averages over energy, so counts and shares are approximate.", "A shell's centre is the mean energy of the middle 80% of its filled states, over all its element's atoms, and its marks are the means around their 10% and 90% points. Its count includes its share of the bonds, so a formally empty shell has one too.", "Energies are from the Fermi level, and states are counted down to −12 eV, or −17 for La 5d, Al 3p and Si 3p. A shell may have gaps between its marks, so its centre is a mean and needn't be a level. Weight in a distant band can pull a mark far out, and the centre too.", "Densities of states are of both spins, and are converged to about 5%, except beside narrow peaks and in dips. Those at the Fermi level are averaged over about 0.1 eV, so beside a steep edge they take in its tail.", "The rest of the states lies in shells that aren't named, such as most elements' outer s, or in no orbital, as between the atoms. Most metals' empty p shells aren't projected on, so their neighbours' counts and shares take in part of that weight.", "The d shell of La is wide enough to take in part of the neighbours' states, so its weight in the filled states and at the Fermi level can be too high.", "The f shell of La is empty in the free atom, so its count is mixed in from other states, and its weight in the filled states and at the Fermi level depends much on the projection."], "values": {"filled_shells": {"La 5d": {"electrons_per_atom": 2.2, "centre_eV": -1.73, "lower_mark_eV": -5.9, "upper_mark_eV": -0.3}, "La 4f": {"electrons_per_atom": 0.1, "centre_eV": -1.65, "lower_mark_eV": -4.7, "upper_mark_eV": -0.2}, "Al 3p": {"electrons_per_atom": 2.2, "centre_eV": -2.37, "lower_mark_eV": -6.6, "upper_mark_eV": -0.6}, "Si 3p": {"electrons_per_atom": 3.0, "centre_eV": -2.79, "lower_mark_eV": -5.6, "upper_mark_eV": -1.3}}, "states_at_the_fermi_level_per_eV_per_atom": 0.39, "mean_states_per_eV_per_atom_in_ranges_from_the_fermi_level": {"−1.5 to 0 eV": 0.63, "−0.3 to 0 eV": 0.39, "0 to 0.3 eV": 0.37, "0 to 1.5 eV": 0.5}, "shares_at_the_fermi_level_percent": {"La 5d": 62, "Al 3p": 24, "La 4f": 5, "Si 3p": 4, "the rest": 5}, "states_at_the_fermi_level_per_eV_per_atom_of_its_element": {"La 5d": 0.72, "La 4f": 0.055, "Al 3p": 0.18, "Si 3p": 0.098}}, "structure": {"cell": {"a": 4.349, "b": 4.463, "c": 7.535}, "sites": [["La", "1a", 0, 0, 0], ["La", "1c", 0.5, 0, 0.4856], ["Al", "1b", 0, 0.5, 0.3237], ["Al", "1b", 0, 0.5, 0.6619], ["Al", "1d", 0.5, 0.5, 0.8311], ["Si", "1d", 0.5, 0.5, 0.1587]], "relaxed_in": "r²SCAN", "starting_structure": "a calculated one from the Alexandria database"}, "ground_state": {"method": "r²SCAN", "program": "our DFT code", "energy_above_hull_meV_per_atom": 8, "magnetic_order": "none"}, "notes_on_the_results": {"notes": ["Within 1.5 eV of the Fermi level the density of states, per eV and atom and averaged over about 0.1 eV, is highest (1.06) at −0.80 eV. It stays above half of that from −1.23 to −0.33 eV. Within 1.5 eV of the Fermi level it is lowest (0.15) at +0.60 eV."]}, "run_times": {"this_property": ["Our DFT code, r²SCAN single point with density of states (6 atoms, 320 k-points, 2,025-point k-mesh for the density of states): 22 s on 16 vCPUs (AMD EPYC)."]}}